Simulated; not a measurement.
{"formula": "Sc2Rh3Ir3", "space_group": "Pmmm", "property": "band gap", "method": {"name": "HSE06, without phonons or spin–orbit coupling", "program": "dft", "known_error": "In our tests HSE06 closed several narrow gaps, of up to 0.3 eV, and an optical one of 0.75 eV. A zero can also be false where the real crystal has a lower symmetry."}, "values": {"band_gap_eV": 0.0, "band_gap_with_spin_orbit_eV": null}, "structure": {"cell": {"a": 3.9, "b": 3.937, "c": 7.771}, "sites": [["Sc", "2q", 0, 0, 0.2487], ["Rh", "1b", 0.5, 0, 0], ["Rh", "1d", 0.5, 0, 0.5], ["Rh", "1e", 0, 0.5, 0], ["Ir", "1g", 0, 0.5, 0.5], ["Ir", "2t", 0.5, 0.5, 0.2509]], "relaxed_in": "r²SCAN", "starting_structure": "a calculated one from the Alexandria database"}, "ground_state": {"method": "r²SCAN", "program": "dft", "energy_above_hull_meV_per_atom": 6, "band_gap_eV": 0.0, "band_gap_with_spin_orbit_eV": 0.0, "magnetic_order": "none"}, "notes_on_the_results": {"notes": ["HSE06 with spin–orbit coupling wasn't run, since so plain a metal would have no gap with it either."]}, "run_times": {"this_property": ["HSE06 single point with band energies (8 atoms, 128 k-points, bands at 7 k-points): 30 s on 16 vCPUs (AMD EPYC)."]}}